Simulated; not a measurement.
{"formula": "RbK2AlAs2", "space_group": "Ibam", "property": "Bader charges", "method": {"name": "r²SCAN+rVV10, with Bader's analysis of the density", "program": "our DFT code", "known_error": "In our tests on over 100 crystals, our DFT code's and VASP's mean charges of an element differed by 0.01 e in the median, and by about 0.3 e at most, in perchlorates, where our DFT code's match a calculation with all the electrons."}, "notes": ["A Bader charge is not an oxidation state: in a salt it's usually smaller, and in an alloy it also counts how the atoms share the space.", "Our own script averages the atoms' charges, and gives any maximum of the density on a bond between two like atoms of a non-metal or metalloid to those atoms."], "caution": "The crystal's structure or ground state is in some doubt; see the notes after the results.", "values": {"mean_charges_e": {"Rb": 0.71, "K": 0.75, "Al": 1.91, "As": -2.06}, "mean_basin_volumes_Å3": {"Rb": 30.7, "K": 25.5, "Al": 8.4, "As": 50.6}}, "structure": {"cell": {"a": 8.254, "b": 14.013, "c": 6.637}, "sites": [["Rb", "4a", 0, 0, 0.25], ["K", "8j", 0.1899, 0.3173, 0], ["Al", "4b", 0.5, 0, 0.25], ["As", "8j", 0.1717, 0.5922, 0]], "relaxed_in": "r²SCAN+rVV10", "starting_structure": "a calculated one from the Alexandria database"}, "ground_state": {"method": "r²SCAN+rVV10", "program": "our DFT code", "energy_above_hull_meV_per_atom": 23, "magnetic_order": "none"}, "notes_on_the_results": {"notes": ["The remaining notes are on the crystal's structure and ground state.", "At its size, the gap in r²SCAN+rVV10 is typically 20 to 40% too narrow, by our tests, and can be under half the real one."]}, "run_times": {"this_property": ["Our DFT code, r²SCAN+rVV10 single point with Bader charges (12 atoms, 120 k-points): 50 s on 4 vCPUs (Intel Xeon)."]}}